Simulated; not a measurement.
{"formula": "Ca5Sb2As2", "space_group": "Cmce", "property": "Mössbauer parameters", "of": {"nucleus": "121Sb"}, "method": {"name": "r²SCAN+rVV10", "program": "dft", "known_error": "In our tests its isomer shifts missed 16 measured ones by 0.5 mm/s on average, and its quadrupole couplings missed 83 measured ones of various elements, three of them Sb's, by 10% in the median."}, "notes": ["The parameters are for atoms at rest. Velocities are for the γ ray of 37.13 keV. The coupling is eQVzz, for the ground level's tabulated quadrupole moment Q of −543 mb (Stone, IAEA, INDC(NDS)-0833, 2021).", "The isomer shift is against InSb, from the density at the nucleus by a straight line that is fitted to the measured shifts of 16 sites. In our tests that line put InSb itself at +0.47 mm/s, and not at zero. How well it ranks similar crystals hasn't been tested.", "Spin–orbit coupling is left out, which can move the gradients at and beside Sb. In our tests it moved some heavy elements' by next to nothing, and Bi's in Bi₂Se₃ by over half."], "caution": "The crystal's structure or ground state is in some doubt; see the notes after the results.", "values": {"sites": {"Sb": {"isomer_shift_mm_per_s": 0.89, "quadrupole_coupling_mm_per_s": -20.13, "Vzz_1e21_V_per_m2": 45.9, "asymmetry": 0.08, "Vzz_axis": "towards a neighbouring Sb"}}}, "structure": {"cell": {"a": 15.677, "b": 7.915, "c": 7.961}, "sites": [["Ca", "4a", 0, 0, 0], ["Ca", "16g", 0.1527, 0.171, 0.3383], ["Sb", "8f", 0, 0.1252, 0.626], ["As", "8d", 0.198, 0, 0]], "relaxed_in": "r²SCAN+rVV10", "starting_structure": "a guess, made by putting other elements into another crystal's structure, and relaxing or resizing it with learned potentials"}, "ground_state": {"method": "r²SCAN+rVV10", "program": "dft", "energy_above_hull_meV_per_atom": 0, "magnetic_order": "none"}, "notes_on_the_results": {"notes": ["By Löwdin's projections, Sb's valence shell holds 1.57 s and 3.95 p electrons, of which the p orbital along the axis of Vzz holds 0.97 electrons, and the two across it 1.49 each on average. These counts move charge from anions to cations, so they compare only between sites with like neighbours, and to about 0.03 electron. In our tests such counts followed large changes of a gradient, but not always those of about 10%. In a few test crystals an s electron was worth about −19 mm/s of shift, and a p electron +1.", "The remaining notes are on the crystal's structure and ground state.", "In r²SCAN+rVV10, a gap as narrow as this crystal's is often half the real one, or less."]}, "run_times": {"this_property": ["r²SCAN+rVV10 single point with electric field gradients (18 atoms, 90 k-points): 14 s on 16 vCPUs (AMD EPYC).", "r²SCAN+rVV10 single point (18 atoms, 90 k-points): 15 s on 16 vCPUs (AMD EPYC).", "Together these used 7.7 vCPU-minutes."]}}